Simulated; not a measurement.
{"formula": "Rb2HfO2(OH)2", "space_group": "C2/m", "property": "relaxed structure and formation energy", "method": {"name": "r²SCAN", "program": "dft", "known_error": "On oxides and halides in our tests, it missed measured formation enthalpies by 0.07 eV per atom and volumes by 1% on average. Its competing phases and elements may have used any of our builds. Put on one zero, their energies agreed within 0.13 meV per atom in nine of ten, but about one magnetic run in fifty ended in another state."}, "notes": ["A learned potential took the relaxation's first steps, and DFT finished it. No distortion of lower symmetry was looked for, except any that an order of spins or orbitals brings, so the crystal may be unstable against one.", "The values with spin–orbit coupling rest on a further run, with no atom moved. All the others leave it out.", "The hull is built from a list of measured and predicted phases of these elements, in the same method. Most of those were relaxed by a learned potential and then loosely by DFT, which in a few left the potential's cell as it was.", "In our tests the cohesive energies of 22 transition metals missed by 0.4 eV per atom on average, and a compound carries its elements' errors in proportion.", "The formation energy leaves out zero-point energy, which matters with so much hydrogen.", "A label such as O1 counts that element's sites, in the structure's order.", "The formation energy is relative to bcc Rb, hcp Hf, O₂ molecules and H₂ molecules.", "Our list of phases has no other structure of this formula, so none was compared.", "The gap in r²SCAN is typically 20 to 30% too narrow, by our tests."], "values": {"formation_energy_eV_per_atom": -2.174, "energy_above_hull_meV_per_atom": 37, "cohesive_energy_eV_per_atom": 4.83, "band_gap_eV": 4.51, "gap_is_direct": false, "least_direct_gap_eV": 4.6, "density_g_per_cm3": 5.3, "volume_Å3_per_atom": 14.45, "magnetic_order": "none", "formation_energy_with_spin_orbit_eV_per_atom": -2.173, "band_gap_with_spin_orbit_eV": 4.51, "least_direct_gap_with_spin_orbit_eV": 4.59, "dimensions_of_bonding": 3, "is_polar": false, "nearest_neighbours_Å": {"O–H": 0.97, "Hf–O": 2.09, "Rb–O": 2.93}, "neighbours": {"Rb": "8 O at 2.93 to 3.20 Å", "Hf": "6 O (4 at 2.09 and 2 at 2.17 Å) [HfO₆ octahedron, angles 81 to 99°]", "O1": "2 Hf at 2.09 Å (99° apart) and 4 Rb (2 at 2.93 and 2 at 3.02 Å)", "O2": "1 H at 0.97 Å, 1 Hf at 2.17 Å and 4 Rb (1 at 2.97, 2 at 3.12 and 1 at 3.20 Å)", "H": "1 O at 0.97 Å, facing 1 O at 2.22 Å (O–H···O 172°)"}, "shortest_distances_of_other_pairs_Å": {"Rb–Rb": 3.18, "Hf–Hf": 3.18, "Rb–Hf": 3.59}, "lowest_mixture_of_other_formulas": [{"formula": "Rb2Hf3O7", "space_group": "Pnma", "share_of_atoms": 0.444, "formation_energy_eV_per_atom": -3.273, "structure_is_by_analogy": true}, {"formula": "RbOH", "space_group": "Cmc2_1", "share_of_atoms": 0.333, "formation_energy_eV_per_atom": -1.408, "structure_is_from": "the Materials Project"}, {"formula": "RbOH·H2O", "space_group": "Cmc2_1", "share_of_atoms": 0.222, "formation_energy_eV_per_atom": -1.292, "structure_is_from": "the Materials Project"}], "energy_above_that_mixture_meV_per_atom": 37}, "structure": {"cell": {"a": 13.521, "b": 6.183, "c": 3.179, "beta": 101.84}, "sites": [["Rb", "4i", 0.363, 0, 0.9086], ["Hf", "2a", 0, 0, 0], ["O", "4h", 0, 0.2184, 0.5], ["O", "4i", 0.1637, 0, 0.1646], ["H", "4i", 0.1712, 0, 0.4736]], "relaxed_in": "r²SCAN", "before_relaxation": {"source": "a calculated one from the Alexandria database", "space_group": "C2/m", "cell": {"a": 13.713, "b": 6.245, "c": 3.206, "beta": 101.43}, "sites": [["Rb", "4i", 0.3631, 0, 0.9253], ["Hf", "2a", 0, 0, 0], ["O", "4h", 0, 0.2166, 0.5], ["O", "4i", 0.162, 0, 0.1576], ["H", "4i", 0.1701, 0, 0.4678]]}}, "notes_on_the_results": {"notes": ["Through its 6 O, Hf shares edges with 2 Hf. That count leaves out Rb.", "No moments survive from a start with parallel spins.", "The band gap is indirect, from a point near k = (0.81, 0, 0.17) to Γ. The least direct gap lies at Γ. Here k is in the reciprocal axes of the conventional cell."]}, "run_times": {"relaxation_and_ground_state": ["The learned potential PET-MAD, first guess at the structure, which DFT may not use (9 atoms): 12 s on 4 vCPUs (AMD EPYC).", "r²SCAN single point, 3 runs (9 atoms): from 7 s (48 k-points) to 25 s (288 k-points) on 4 vCPUs (Intel Xeon), summing to 42 s.", "r²SCAN relaxation (9 atoms, 75 k-points, 6 steps): 14 s on 4 vCPUs (Intel Xeon).", "r²SCAN single point with band energies, 2 runs (9 atoms, 75 k-points): 7 s (bands at 15 k-points) and 29 s (bands at 133 k-points) on 4 vCPUs (Intel Xeon).", "r²SCAN+SOC single point with band energies (9 atoms, 48 k-points, bands at 12 k-points): 12 s on 4 vCPUs (Intel Xeon).", "Together these used 7.7 vCPU-minutes."]}}